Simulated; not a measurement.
{"formula": "CrNi15Cu4", "space_group": "P4/mmm", "property": "orbital make-up of the electronic states", "method": {"name": "r²SCAN, with Löwdin's projections of the states", "program": "our DFT code", "known_error": "In our tests on 61 crystals, our DFT code and VASP agreed within 0.05 eV on a centre and 1 point on a share nine times in ten, but another choice of orbitals often changes a share by 10 to 60% of itself, and typically moves a centre by 0.1 eV, or by 0.3 for an early metal's d and 0.7 for a metal's p."}, "notes": ["Our DFT code projects the states on free atoms' orbitals, made orthogonal by Löwdin's method, and our own script averages over energy, so counts and shares are approximate.", "A shell's centre is the mean energy of the middle 80% of its filled states, over all its element's atoms, and its marks are the means around their 10% and 90% points. Its count includes its share of the bonds, so a formally empty shell has one too.", "Energies are from the Fermi level, and states are counted down to −12 eV, or −17 for Cr 3d. A shell may have gaps between its marks, so its centre is a mean and needn't be a level. Weight in a distant band can pull a mark far out, and the centre too.", "Densities of states are of both spins, and are converged to about 5%, except beside narrow peaks and in dips. Those at the Fermi level are averaged over about 0.1 eV, so beside a steep edge they take in its tail.", "The rest of the states lies in shells that aren't named, such as most elements' outer s, or in no orbital, as between the atoms. Most metals' empty p shells aren't projected on, so their neighbours' counts and shares take in part of that weight.", "The remaining notes are on the crystal's structure and ground state.", "r²SCAN puts the magnetic metals Cr, Fe and Co too low in energy beside many of their compounds, so one that has been made can seem unstable, most of all where that element is among its competing phases.", "A non-collinear magnetic order, of which none was calculated, may be lower.", "r²SCAN can give a metal moments that are too large, or that the real one lacks, and can choose the wrong order."], "caution": "The crystal's structure or ground state is in some doubt; see the notes after the results.", "values": {"filled_shells": {"Cr 3d": {"electrons_per_atom": 5.1, "centre_eV": -2.56, "lower_mark_eV": -4.7, "upper_mark_eV": -0.4}, "Ni 3d": {"electrons_per_atom": 8.8, "centre_eV": -2.01, "lower_mark_eV": -4.1, "upper_mark_eV": -0.5}, "Cu 3d": {"electrons_per_atom": 9.7, "centre_eV": -3.07, "lower_mark_eV": -4.5, "upper_mark_eV": -1.2}}, "states_at_the_fermi_level_per_eV_per_atom": 0.89, "mean_states_per_eV_per_atom_in_ranges_from_the_fermi_level": {"−1.5 to 0 eV": 2.02, "−0.3 to 0 eV": 1.15, "0 to 0.3 eV": 0.84, "0 to 1.5 eV": 0.57}, "shares_at_the_fermi_level_percent": {"Ni 3d": 77, "Cr 3d": 7, "Cu 3d": 5, "the rest": 11}, "states_at_the_fermi_level_per_eV_per_atom_of_its_element": {"Cr 3d": 1.33, "Ni 3d": 0.91, "Cu 3d": 0.24}}, "structure": {"cell": {"a": 3.504, "c": 17.51}, "sites": [["Cr", "1a", 0, 0, 0], ["Ni", "1c", 0.5, 0.5, 0], ["Ni", "2e", 0, 0.5, 0.5], ["Ni", "2h", 0.5, 0.5, 0.201], ["Ni", "2h", 0.5, 0.5, 0.4004], ["Ni", "4i", 0, 0.5, 0.1009], ["Ni", "4i", 0, 0.5, 0.3008], ["Cu", "2g", 0, 0, 0.2015], ["Cu", "2g", 0, 0, 0.4004]], "relaxed_in": "r²SCAN", "starting_structure": "a calculated one from the Alexandria database"}, "ground_state": {"method": "r²SCAN", "program": "our DFT code", "energy_above_hull_meV_per_atom": 47, "magnetic_order": "ferrimagnetic", "kind_of_order_is_decided_in_this_method": false}, "notes_on_the_results": {"notes": ["Within 1.5 eV of the Fermi level the density of states, per eV and atom and averaged over about 0.1 eV, is highest (2.83) at −0.90 eV. Within 1.5 eV of the Fermi level it is lowest (0.31) at +1.40 eV.", "The remaining notes are on the crystal's structure and ground state.", "The magnetic order is undecided, since the lowest states are too close to rank with confidence."]}, "run_times": {"this_property": ["Our DFT code, r²SCAN single point with density of states (40 atoms, 147 k-points, 676-point k-mesh for the density of states, spin-polarised): 15 min on 16 vCPUs (Intel Xeon)."]}}